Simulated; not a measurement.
{"formula": "NaRuO2", "space_group": "C2/m", "property": "optical response and colour of a metal", "method": {"name": "r²SCAN", "program": "dft", "known_error": "In our tests on 21 metals, its reflectance near 633 nm missed the measured one by 4 percentage points in the median, but by 19 to 28 in copper, TiN and AuAl₂, and in an earlier test by 38 in VN."}, "notes": ["The spectrum is that of independent particles, without local fields or spin–orbit coupling. The free electrons' damping isn't calculated, but taken as 0.1 eV. The transitions between bands are smeared by 0.1 eV, and their lifetimes, which would smooth peaks and dips, are left out.", "A reflectance is a flat surface's at normal incidence, and the colour is that of its mirror reflection in daylight. They and ε are means over polarisations. The film is free-standing and has that mean ε, and the sunlight is AM1.5G. The sphere is far smaller than the wavelength, and a value for a range is a mean over photon energy. The dip is the lowest clear local minimum from 390 to 750 nm, and its place is only rough.", "These are the figures of the magnetic order that is given, and can change much with that order. The plasma energy and colour can be far off if the moments are false.", "The remaining notes are on the crystal's structure and ground state.", "Without a U, r²SCAN can turn an insulating oxide or halide with moments into a metal.", "r²SCAN can give a metal moments that are too large, or that the real one lacks, and can choose the wrong order."], "caution": "The crystal's structure or ground state is in some doubt; see the notes after the results.", "structure": {"cell": {"a": 5.548, "b": 2.983, "c": 5.48, "beta": 108.26}, "sites": [["Na", "2a", 0, 0, 0], ["Ru", "2d", 0, 0.5, 0.5], ["O", "4i", 0.2377, 0, 0.7048]], "relaxed_in": "r²SCAN", "starting_structure": "a measured one from the Crystallography Open Database"}, "values": {"unscreened_plasma_energy_of_free_electrons_eV": null, "polarisation_of_plasmon_and_onset": "none, as they are those of the mean ε", "lowest_plasmon_eV": null, "interband_onset_eV": null, "reflectance_percent": {"450 nm": 21, "550 nm": 13, "633 nm": 19, "650 nm": 23}, "permittivity_at_633_nm": {"ε1": 3.1, "ε2": 0.34}, "dip_in_reflectance": {"wavelength_nm": 600, "reflectance_percent": 11}, "interband_ε2": {"0.5 eV": 12, "0.75 eV": 14, "1 eV": 8.2, "1.25 eV": 5.6, "1.5 eV": 4.5, "2 eV": 0.27, "3 eV": 4.0, "5 eV": 0.65}, "colour_CIELAB": {"L*": 44, "a*": 7, "b*": -14, "C*": 15}, "sunlight_absorbed_by_an_opaque_piece_percent": 74, "daylight_through_a_10_nm_film_percent": 92, "width_of_hyperbolic_range_eV": 0.23, "absorption_of_a_small_sphere_in_water_um2_per_um3": {"400 to 700 nm": 5.3, "700 to 1350 nm": 11}, "mean_interband_ε2_from_800_to_2500_nm": 8.9}, "ground_state": {"method": "r²SCAN", "program": "dft", "energy_above_hull_meV_per_atom": 62, "magnetic_order": "ferromagnetic", "kind_of_order_is_decided_in_this_method": false}, "notes_on_the_results": {"notes": ["In this method it is a semimetal, whose few free carriers depend on how the Fermi level is smeared. Their plasma energy comes out about 0.6 eV (0.9 along b, 0.6 along a and 0.1 perpendicular to the ab plane), which is too rough to count as a value, and the plasmon gets none either.", "Up to 8 eV, the mean ε₂ of the transitions between bands has local peaks of 4.8 at 3.3 eV and 11 at 7.0 eV. It is already over 1 at 0.3 eV, the lowest energy that is looked at, so no onset is given. But it falls under 1 higher up. Counting only energies below 5 eV, it stays there longest from 1.78 eV, and that stretch ends at 2.67 eV.", "At 633 nm, by axis, ε is −0.28 + 0.69i along b, 4.3 + 0.31i along a and 5.1 + 0.01i perpendicular to the ab plane. Depending on the polarisation, the reflectance runs from 12 to 29%, a contrast of 16 points by the unrounded values.", "Between 0.5 and 5 eV, a small sphere of it in water absorbs with its most prominent peak at 1.76 eV, where its cross-section for each volume is 29 μm² per μm³ and ε is −2.8 + 2.1i for the polarisation that absorbs most. The sphere's plasmon needs ε₁ near −3.5 and a small ε₂.", "From 1.66 eV to 1.89 eV the crystal is hyperbolic: ε₁ is negative for one polarisation and positive for another, and in both larger in size than ε₂. The loss matters least at 1.80 eV, where ε is −2.3 + 1.7i along b and 4.9 + 0.02i perpendicular to the ab plane. Its lower end is set by the negative ε₁, and just beyond it ε is −4.2 + 4.2i along b. Its upper end is set by the negative ε₁, and just beyond it ε is −0.95 + 0.96i along b.", "The remaining notes are on the crystal's structure and ground state.", "The crystal's relaxation began in space group R-3m with 4 atoms in the primitive cell, and didn't keep that symmetry.", "The magnetic order is undecided, since an order that lay near or below parallel spins in rougher runs has no final run on this structure.", "The ground state leaves out spin–orbit coupling, which is strong on Ru, and can change or remove the moments, and with them the order and any gap."]}, "run_times": {"this_property": ["r²SCAN single point with independent-particle optics (4 atoms, 5,184 k-points, 21 empty bands, spin-polarised): 10 min on 16 vCPUs (AMD EPYC)."]}}